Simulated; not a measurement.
{"formula": "Ba5SrAg3", "space_group": "C2/m", "property": "plasma frequency and Fermi velocity", "method": {"name": "r²SCAN", "program": "The DFT code and BoltzTraP2 26.3.1", "known_error": "In our tests on 28 metals, its plasma frequencies missed the measured ones by 13% in the median and were mostly too high, most of all in the magnets Fe and FeSn, at 1.7 and 2.6 times the measured."}, "notes": ["BoltzTraP2 interpolated the bands from 1482 irreducible k-points. The sums over the Fermi surface are at 300 K, without spin–orbit coupling. The plasma frequency is Drude's, unscreened. All electrons are taken to have one mean free path λ, which isn't calculated. Correlations that make electrons heavier are left out."], "structure": {"cell": {"a": 11.139, "b": 12.624, "c": 12.927, "beta": 112.97}, "sites": [["Ba", "4g", 0, 0.2628, 0], ["Ba", "4i", 0.2376, 0, 0.5785], ["Ba", "4i", 0.2373, 0, 0.9147], ["Ba", "8j", 0.0028, 0.2653, 0.6677], ["Sr", "4i", 0.2322, 0, 0.2444], ["Ag", "2a", 0, 0, 0], ["Ag", "2d", 0, 0.5, 0.5], ["Ag", "4i", 0.0014, 0, 0.331], ["Ag", "4i", 0.4955, 0, 0.1698]], "relaxed_in": "r²SCAN", "starting_structure": "a calculated one from the Alexandria database"}, "values": {"plasma_frequency_eV": 1.86, "rms_fermi_velocity_1e5_m_per_s": 2.48, "resistivity_times_mean_free_path_1e-16_ohm_m2": 39.0, "lowest_plasma_frequency_eV": 1.76, "highest_plasma_frequency_eV": 2.01, "resistivity_times_mean_free_path_along_best_axis_1e-16_ohm_m2": 37.5, "resistivity_times_mean_free_path_along_worst_axis_1e-16_ohm_m2": 41.4}, "ground_state": {"method": "r²SCAN", "program": "dft", "energy_above_hull_meV_per_atom": 89, "magnetic_order": "none"}, "notes_on_the_results": {"notes": ["The plasma frequency is 2.01 eV along b, 1.80 at 10° from c and 1.76 at 10° from the normal to the bc plane, with a root mean square of 1.86. On their own k-mesh, these sums have 1.00 states per eV and atom at the Fermi level.", "The resistivity times λ is 37.5 × 10⁻¹⁶ Ω m² along b, 38.4 at 14° from c and 41.4 at 14° from the normal to the bc plane, with a harmonic mean of 39.0."]}, "run_times": {"this_property": ["r²SCAN single point with band energies, 10 runs (18 atoms, 75 k-points): from 63 s (bands at 32 k-points) to 4.2 min (bands at 741 k-points) on 16 vCPUs (Intel Xeon), summing to 25 min.", "BoltzTraP2, band interpolation and Boltzmann transport, 5 runs (18 atoms, 12 bands): from 2 s (32 irreducible k-points) to 12 s (1,482 irreducible k-points) on 4 vCPUs (AMD EPYC), summing to 25 s.", "Together these used 6.8 vCPU-hours."]}}